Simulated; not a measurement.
{"formula": "Na2MgIn", "space_group": "F-43m", "property": "plasma frequency and Fermi velocity", "method": {"name": "r²SCAN", "program": "The DFT code and BoltzTraP2 26.3.1", "known_error": "In our tests on 28 metals, its plasma frequencies missed the measured ones by 13% in the median and were mostly too high, most of all in the magnets Fe and FeSn, at 1.7 and 2.6 times the measured."}, "notes": ["BoltzTraP2 interpolated the bands from 73 irreducible k-points. The sums over the Fermi surface are at 300 K, without spin–orbit coupling. The plasma frequency is Drude's, unscreened. All electrons are taken to have one mean free path λ, which isn't calculated. Correlations that make electrons heavier are left out."], "structure": {"cell": {"a": 7.399}, "sites": [["Na", "4a", 0, 0, 0], ["Na", "4c", 0.25, 0.25, 0.25], ["Mg", "4b", 0.5, 0.5, 0.5], ["In", "4d", 0.75, 0.75, 0.75]], "relaxed_in": "r²SCAN", "starting_structure": "a calculated one from the Alexandria database"}, "values": {"plasma_frequency_eV": 4.97, "rms_fermi_velocity_1e5_m_per_s": 7.67, "resistivity_times_mean_free_path_1e-16_ohm_m2": 16.0}, "ground_state": {"method": "r²SCAN", "program": "dft", "energy_above_hull_meV_per_atom": 12, "magnetic_order": "none"}, "notes_on_the_results": {"notes": ["On their own k-mesh, these sums have 0.41 states per eV and atom at the Fermi level."]}, "run_times": {"this_property": ["r²SCAN single point with band energies, 3 runs (4 atoms, 432 k-points): from 9 s (bands at 35 k-points) to 31 s (bands at 320 k-points) on 4 vCPUs (Intel Xeon), summing to 51 s.", "BoltzTraP2, band interpolation and Boltzmann transport, 2 runs (4 atoms, 3 bands): 9 s (35 irreducible k-points) and 9 s (73 irreducible k-points) on 4 vCPUs (Intel Xeon).", "Together these used 4.6 vCPU-minutes."]}}